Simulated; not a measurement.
{"formula": "HgVF6", "space_group": "R-3", "property": "relaxed structure and formation energy", "method": {"name": "r²SCAN", "program": "dft", "known_error": "On oxides and halides in our tests, it missed measured formation enthalpies by 0.07 eV per atom and volumes by 1% on average. Its competing phases and elements may have used any of our builds. Put on one zero, their energies agreed within 0.13 meV per atom in nine of ten, but about one magnetic run in fifty ended in another state."}, "notes": ["A learned potential took the relaxation's first steps, and DFT finished it. No distortion of lower symmetry was looked for, except any that an order of spins or orbitals brings, so the crystal may be unstable against one.", "The values with spin–orbit coupling rest on a further run, with no atom moved and the spins started along c. All the others leave it out.", "The hull is built from a list of measured and predicted phases of these elements, in the same method. Most of those were relaxed by a learned potential and then loosely by DFT, which in a few left the potential's cell as it was.", "In our tests the cohesive energies of 22 transition metals missed by 0.4 eV per atom on average, and a compound carries its elements' errors in proportion.", "The formation energy is relative to solid Hg, bcc V and F₂ molecules.", "Our list of phases has no other structure of this formula, so none was compared.", "Its gap is called direct or indirect in the zone of the magnetic cell, which is twice as large as the crystal's primitive cell and folds its bands.", "r²SCAN can choose the wrong magnetic order, or give one to a crystal that really has none."], "caution": "Some of these results are doubtful; see the notes after them.", "structure": {"cell": {"a": 5.153, "c": 14.596}, "sites": [["Hg", "3a", 0, 0, 0], ["V", "3b", 0, 0, 0.5], ["F", "18f", -0.0098, 0.2862, 0.5739]], "relaxed_in": "r²SCAN", "before_relaxation": {"source": "a calculated one, made by putting other elements into a structure from the Materials Project or the Crystallography Open Database and relaxing it with the learned potential PET-OMat", "space_group": "R-3", "cell": {"a": 5.357, "c": 14.864}, "sites": [["Hg", "3a", 0, 0, 0], ["V", "3b", 0, 0, 0.5], ["F", "18f", 0.0114, 0.2915, 0.5733]]}}, "values": {"formation_energy_eV_per_atom": -2.557, "energy_above_hull_meV_per_atom": 2, "cohesive_energy_eV_per_atom": 3.86, "band_gap_eV": 0.82, "gap_is_direct": false, "least_direct_gap_eV": 0.9, "density_g_per_cm3": 5.43, "volume_Å3_per_atom": 13.98, "magnetic_order": "antiferromagnetic", "kind_of_order_is_decided_in_this_method": false, "net_moment_μB_per_formula_unit": 0.0, "formation_energy_with_spin_orbit_eV_per_atom": -2.549, "band_gap_with_spin_orbit_eV": 0.83, "dimensions_of_bonding": 3, "is_polar": false, "nearest_neighbours_Å": {"V–F": 1.85, "Hg–F": 2.31}, "neighbours": {"Hg": "6 F at 2.31 Å [HgF₆ octahedron]", "V": "6 F at 1.85 Å [VF₆ octahedron]", "F": "1 V at 1.85 Å and 1 Hg at 2.31 Å (V–F–Hg 135°)"}, "shortest_distances_of_other_pairs_Å": {"Hg–V": 3.84}, "lowest_mixture_of_other_formulas": [{"formula": "HgV2F12", "space_group": "P-1", "share_of_atoms": 0.625, "formation_energy_eV_per_atom": -2.673, "structure_is_by_analogy": true}, {"formula": "Hg2VF6", "space_group": "P-1", "share_of_atoms": 0.375, "formation_energy_eV_per_atom": -2.368, "structure_is_from": "our own calculations"}], "energy_above_that_mixture_meV_per_atom": 2}, "notes_on_the_results": {"notes": ["Through its 6 F, Hg shares corners with 6 V. Through its 6 F, V shares corners with 6 Hg.", "The relaxed crystal is itself among the listed phases, one built by analogy with a form of HgCrF₆.", "The magnetic order is undecided, since the lowest states are too close to rank with confidence.", "A distortion to a lower symmetry strains the crystal by up to 3.0% and shifts atoms by up to 0.08 Å, which is averaged out in the structure that is given. Before that averaging, V has 6 F (2 at 1.80 and 4 at 1.87 Å).", "Without a U, the gap in r²SCAN of a compound with moments on an open d shell can be several times too narrow."]}, "run_times": {"relaxation_and_ground_state": ["r²SCAN single point, 6 runs (spin-polarised): from 7 s (8 atoms, 100 k-points, light settings) to 16 s (8 atoms, 256 k-points, light settings) on 4 vCPUs, summing to 70 s.", "r²SCAN single point (8 atoms, 800 k-points, spin-polarised): 18 s on 16 vCPUs (Intel Xeon).", "r²SCAN relaxation (8 atoms, 7×7×7 k-mesh, spin-polarised, 9 steps): 39 s on 16 vCPUs (Intel Xeon).", "r²SCAN single point, 7 runs (8 atoms, light settings): from 5 s (196 k-points) to 14 s (100 k-points, spin-polarised) on 4 vCPUs, summing to 60 s.", "r²SCAN single point, 9 runs (spin-polarised): from 6 s (16 atoms, 100 k-points, light settings) to 23 s (32 atoms, 64 k-points, light settings) on 16 vCPUs, summing to 1.8 min.", "r²SCAN relaxation, 4 runs (spin-polarised): from 29 s (16 atoms, 80 k-points, 7 steps) to 37 s (16 atoms, 80 k-points, 15 steps) on 16 vCPUs (Intel Xeon), summing to 2.2 min.", "r²SCAN single point with band energies, 3 runs (16 atoms, spin-polarised): from 12 s (60 k-points, bands at 14 k-points) to 19 s (192 k-points, bands at 52 k-points) on 16 vCPUs, summing to 50 s.", "r²SCAN+SOC single point with band energies (16 atoms, 60 k-points, bands at 14 k-points): 17 s on 16 vCPUs (AMD EPYC).", "Together these used 1.8 vCPU-hours."]}}